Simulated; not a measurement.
{"material": "amorphous SiO₂/largely crystalline HfO₂ with an oxide layer of 75% P and 25% Li", "family": "dipole layers between amorphous silica and largely crystalline hafnia", "design": {"dopant": "Li", "codopant": "P", "share": 75}, "added_cations_1e14_per_cm2": {"Li": 1.81, "P": 5.44}, "method": "Learned potentials made this structure. NEP89 quenched the two films, and PET-MAD relaxed them, and then, with every mass set to 25 u, melted the middle of the stack at 5000 K, held it at 3200 K for 4.5 ps, cooled it to 1400 K in 9 ps and then to 100 K, and relaxed it. r²SCAN at 500 eV (PAW, Γ point, dipole correction) then relaxed it for up to 12 steps, towards 0.12 eV/Å. Atoms tagged 0 stayed where the potentials put them, and those tagged 2 moved as one body. The undoped stacks' and crystalline oxides' values were calculated beforehand in the DFT code, with the same PAW files. A threshold shift is the vacuum step of a blank, which is the same stack with a layer of HfO₂, less this stack's. In trials with P alone, no chain of bonds joined the silica to the hafnia in 3 of 16 cells. The shift of such a cell is that of two separate faces with the oxide between them, and not of a bonded gate stack.", "check_against_measurements": "This method missed its check: for six elements, differences between mean shifts were 0.32 V off, where 0.25 was allowed and predicting no change gives 0.44. That supports a large change's direction, and not its size. The other quantities are unchecked. No measured shift was compared for Li. No measured shift was compared for P.", "limits": "There is no silicon channel, gate metal or fixed charge, and the layer was put at the interface by hand. The potentials have no explicit long-range electrostatics. PET-MAD's energies favour large dipoles more than r²SCAN's do, so it probably exaggerates differences between layers. The slab's free faces can set its gap. The melt's height is fixed by an assumed volume for each oxide, which the added thickness mostly repeats.", "note": "This is one small glass. Its step scatters from glass to glass by 0.6 to 1.2 V, depending on the layer, so only the mean of many is a prediction. A state's shares are as the DFT code divides it among the atoms, and another division would give other shares.", "zero_of_the_shifts": "The blank only adds HfO₂ to HfO₂, which should shift nothing, yet its vacuum step lies 0.26 ± 0.05 V from that of the stack with no layer, for an unknown cause. So the zero of these shifts is unsure by about that much, and those from the blank were mostly more negative than the measured ones.", "threshold_shift_of_all_cells_V": {"mean": -0.681, "standard_error": 0.123, "cells": 127, "mean_from_the_stack_with_no_layer": -0.417}, "r2SCAN": {"vacuum_step_hafnia_less_silica_eV": -1.098, "slab_gap_eV": 3.466, "highest_filled_state_shares": {"O": 0.93, "Si": 0.05, "Hf": 0.0, "Li": 0.02, "P": 0.0}, "lowest_empty_state_shares": {"O": 0.46, "Si": 0.0, "Hf": 0.54, "Li": 0.0, "P": 0.0}, "threshold_shift_V": -0.577, "largest_force_left_eV_per_angstrom": 0.074, "dopants": {"Li": {"effective_coordination_number": 2.61, "oxygen_bond_angstrom": 1.907, "share_of_its_oxygens_on_Si": 0.5, "share_of_its_oxygens_on_Hf": 0.33}, "P": {"effective_coordination_number": 3.93, "oxygen_bond_angstrom": 1.541, "share_of_its_oxygens_on_Si": 0.38, "share_of_its_oxygens_on_Hf": 0.58}}, "Si_O_Si_bridges": 42, "oxygens_on_one_Si": 12, "O_O_bonds": 0}, "structure_from_the_learned_potentials": {"cell_angstrom": [10.5, 10.5, 30.0], "elements": "O O O Si O O O Si Si Si O O O O Si O O O O O O O O O O Si Si O O O Si Si O Si O O Si O O O Si Si Si O Si O O Si O O O O O O O O Si O Si O O Si Si O Si O Si Si O Si O O O Hf O O Hf O O Hf O O O Hf O O Hf Hf Hf O O Hf Hf O O O Hf Hf O O O O O O O Hf O Hf Hf Hf O O O O O O O Hf O O Hf O O Hf O Hf O O O Hf Hf O Hf O O O O O O O O Hf Hf O O Li O O P P O O Li P P O O O O O O P O O P O O O", "tags": "100111011010110110000010100110101110001000001010011100100010110000110111221221111112122221112211212222122111121212221111221121111111212112222121111111111111111111111111", "positions_angstrom": [[0.579, 1.962, 12.691], [8.244, 7.063, 5.311], [1.873, 1.411, 7.13], [3.169, 5.151, 11.31], [4.072, 6.264, 12.165], [2.326, 6.099, 10.29], [1.326, 9.439, 7.399], [7.759, 6.84, 10.92], [10.007, 2.721, 9.753], [7.905, 9.722, 8.606], [6.444, 6.317, 15.12], [9.821, 8.393, 6.589], [6.466, 7.71, 11.321], [4.794, 8.064, 13.848], [4.308, 3.884, 6.519], [5.317, 2.322, 12.896], [6.144, 2.731, 9.861], [9.495, 9.501, 8.936], [7.973, 9.884, 5.396], [5.726, 4.216, 5.796], [7.394, 2.097, 5.663], [3.8, 10.243, 7.624], [10.3, 4.5, 12.717], [7.485, 3.846, 7.713], [7.616, 6.1, 9.506], [7.238, 3.66, 6.1], [0.405, 1.994, 6.88], [0.852, 3.245, 10.493], [6.032, 7.512, 17.741], [1.698, 5.361, 7.866], [4.662, 0.835, 12.713], [2.68, 9.256, 8.247], [2.283, 4.268, 12.37], [9.764, 1.027, 12.287], [9.348, 1.588, 10.751], [7.784, 0.582, 7.726], [1.443, 4.853, 6.336], [3.001, 4.612, 5.825], [8.133, 5.797, 12.093], [8.394, 4.509, 5.321], [8.338, 4.94, 8.57], [3.43, 1.327, 7.52], [1.965, 6.646, 8.805], [0.536, 7.417, 8.862], [6.036, 9.237, 11.03], [4.382, 4.26, 8.123], [9.131, 4.075, 9.674], [0.031, 8.687, 7.992], [7.431, 8.528, 7.568], [2.204, 9.589, 9.817], [3.404, 0.516, 11.744], [5.861, 10.322, 12.26], [0.649, 3.451, 6.243], [0.347, 5.81, 5.532], [7.055, 9.884, 9.96], [4.195, 2.248, 6.432], [9.213, 5.822, 5.847], [9.158, 5.789, 7.474], [9.424, 5.78, 13.065], [9.852, 1.128, 5.999], [2.824, 8.447, 12.314], [5.604, 3.07, 14.33], [8.248, 0.815, 6.172], [3.086, 7.684, 8.187], [8.273, 8.459, 6.152], [10.147, 2.132, 8.275], [3.179, 9.537, 11.092], [4.735, 3.215, 9.391], [3.798, 1.894, 8.992], [0.905, 3.46, 12.11], [10.266, 9.83, 12.178], [4.563, 9.065, 10.414], [9.134, 0.967, 22.413], [5.21, 9.804, 23.114], [4.677, 2.442, 20.627], [3.936, 2.661, 24.312], [5.41, 6.124, 22.801], [9.227, 0.211, 19.141], [9.455, 7.914, 22.035], [3.585, 5.52, 15.836], [0.925, 1.653, 15.862], [1.12, 9.709, 20.663], [3.801, 7.538, 16.351], [2.83, 7.686, 24.058], [2.745, 6.626, 14.185], [1.042, 4.337, 22.618], [5.304, 2.591, 22.771], [7.764, 0.924, 23.949], [0.372, 6.333, 22.601], [9.644, 10.313, 16.106], [6.185, 0.471, 18.603], [2.755, 3.19, 20.636], [2.59, 4.34, 23.921], [3.391, 9.641, 24.506], [8.873, 3.812, 22.126], [7.145, 6.665, 21.784], [10.471, 2.535, 22.878], [0.551, 0.789, 19.525], [6.009, 8.072, 23.603], [6.858, 5.912, 24.299], [3.796, 4.244, 22.276], [6.324, 4.31, 22.394], [9.867, 5.727, 20.605], [8.724, 9.445, 23.912], [1.135, 8.282, 23.148], [7.904, 0.239, 17.611], [2.177, 4.36, 19.173], [2.589, 8.872, 17.204], [7.988, 5.047, 20.708], [7.985, 7.546, 23.473], [2.737, 1.743, 19.096], [9.132, 2.594, 24.431], [4.693, 5.388, 17.582], [1.459, 2.67, 24.483], [1.56, 6.095, 24.362], [1.114, 0.678, 22.943], [10.111, 5.218, 17.881], [0.855, 5.908, 19.202], [7.657, 4.708, 16.594], [1.752, 6.725, 20.976], [10.221, 9.774, 22.35], [3.863, 7.714, 22.4], [1.139, 10.485, 17.69], [8.947, 3.563, 17.809], [6.147, 10.481, 24.689], [5.763, 8.199, 15.833], [8.508, 1.125, 13.193], [8.145, 1.979, 16.912], [8.816, 5.609, 14.582], [3.014, 8.273, 20.448], [4.629, 0.587, 19.713], [7.154, 9.512, 16.089], [7.896, 4.238, 23.796], [4.701, 9.541, 20.964], [6.427, 0.863, 22.385], [3.406, 9.608, 18.842], [4.471, 4.081, 14.79], [6.657, 2.676, 24.279], [9.288, 5.97, 23.809], [3.813, 0.865, 22.435], [4.015, 5.952, 24.32], [1.933, 2.77, 17.385], [2.689, 1.06, 24.082], [2.102, 4.49, 16.445], [5.704, 1.754, 15.389], [8.257, 10.313, 14.546], [4.545, 10.006, 16.268], [0.182, 2.507, 18.273], [4.412, 0.884, 15.63], [0.597, 0.196, 16.193], [8.285, 8.774, 13.371], [4.317, 6.945, 19.549], [7.243, 1.979, 11.053], [3.615, 7.371, 13.183], [5.383, 6.37, 18.575], [8.969, 7.991, 11.022], [6.989, 3.949, 14.294], [3.488, 1.723, 16.457], [1.71, 7.578, 18.404], [8.053, 3.526, 19.476], [4.104, 4.101, 10.615], [7.449, 5.171, 15.196], [10.229, 7.249, 12.956], [3.937, 0.573, 14.176], [9.41, 8.539, 12.439], [0.973, 2.26, 20.964], [6.457, 5.675, 19.382], [1.546, 9.653, 15.542]]}, "structure_after_r2SCAN": {"cell_angstrom": [10.5, 10.5, 30.0], "elements": "O O O Si O O O Si Si Si O O O O Si O O O O O O O O O O Si Si O O O Si Si O Si O O Si O O O Si Si Si O Si O O Si O O O O O O O O Si O Si O O Si Si O Si O Si Si O Si O O O Hf O O Hf O O Hf O O O Hf O O Hf Hf Hf O O Hf Hf O O O Hf Hf O O O O O O O Hf O Hf Hf Hf O O O O O O O Hf O O Hf O O Hf O Hf O O O Hf Hf O Hf O O O O O O O O Hf Hf O O Li O O P P O O Li P P O O O O O O P O O P O O O", "tags": "100111011010110110000010100110101110001000001010011100100010110000110111221221111112122221112211212222122111121212221111221121111111212112222121111111111111111111111111", "positions_angstrom": [[0.597, 1.936, 12.659], [8.244, 7.063, 5.311], [1.873, 1.411, 7.13], [3.175, 5.136, 11.289], [4.079, 6.262, 12.118], [2.312, 6.077, 10.282], [1.326, 9.439, 7.399], [7.763, 6.822, 10.904], [10.008, 2.722, 9.75], [7.905, 9.722, 8.606], [6.45, 6.282, 15.028], [9.821, 8.393, 6.589], [6.474, 7.684, 11.323], [4.77, 8.044, 13.794], [4.308, 3.884, 6.519], [5.381, 2.283, 12.822], [6.163, 2.726, 9.831], [9.495, 9.501, 8.936], [7.973, 9.884, 5.396], [5.726, 4.216, 5.796], [7.394, 2.097, 5.663], [3.8, 10.243, 7.624], [10.326, 4.483, 12.702], [7.485, 3.846, 7.713], [7.597, 6.092, 9.488], [7.238, 3.66, 6.1], [0.405, 1.994, 6.88], [0.864, 3.235, 10.474], [5.961, 7.405, 17.667], [1.698, 5.361, 7.866], [4.678, 0.819, 12.669], [2.68, 9.256, 8.247], [2.306, 4.24, 12.351], [9.774, 1.007, 12.267], [9.345, 1.592, 10.743], [7.784, 0.582, 7.726], [1.443, 4.853, 6.336], [3.001, 4.612, 5.825], [8.164, 5.77, 12.056], [8.394, 4.509, 5.321], [8.338, 4.94, 8.57], [3.43, 1.327, 7.52], [1.965, 6.646, 8.805], [0.536, 7.417, 8.862], [6.039, 9.204, 11.023], [4.382, 4.26, 8.123], [9.145, 4.084, 9.667], [0.031, 8.687, 7.992], [7.431, 8.528, 7.568], [2.205, 9.599, 9.806], [3.433, 0.52, 11.683], [5.855, 10.266, 12.264], [0.649, 3.451, 6.243], [0.347, 5.81, 5.532], [7.06, 9.865, 9.962], [4.195, 2.248, 6.432], [9.213, 5.822, 5.847], [9.158, 5.789, 7.474], [9.45, 5.769, 13.032], [9.852, 1.128, 5.999], [2.812, 8.444, 12.266], [5.643, 3.031, 14.258], [8.248, 0.815, 6.172], [3.086, 7.684, 8.187], [8.273, 8.459, 6.152], [10.147, 2.132, 8.275], [3.196, 9.535, 11.063], [4.746, 3.207, 9.382], [3.798, 1.894, 8.992], [0.925, 3.437, 12.092], [10.272, 9.811, 12.132], [4.572, 9.035, 10.389], [8.953, 0.84, 22.278], [5.03, 9.676, 22.979], [4.566, 2.327, 20.512], [3.756, 2.534, 24.177], [5.229, 5.997, 22.667], [9.191, 0.038, 19.088], [9.28, 7.796, 21.892], [3.539, 5.438, 15.709], [0.936, 1.54, 15.746], [1.1, 9.561, 20.533], [3.763, 7.458, 16.253], [2.649, 7.559, 23.923], [2.69, 6.611, 14.091], [0.861, 4.21, 22.484], [5.123, 2.464, 22.636], [7.583, 0.797, 23.815], [0.191, 6.206, 22.466], [9.615, 10.24, 16.018], [6.135, 0.36, 18.538], [2.636, 3.064, 20.514], [2.409, 4.213, 23.786], [3.21, 9.514, 24.372], [8.711, 3.697, 21.998], [6.988, 6.523, 21.657], [10.29, 2.408, 22.744], [0.51, 0.661, 19.409], [5.828, 7.945, 23.468], [6.678, 5.784, 24.164], [3.615, 4.117, 22.141], [6.143, 4.182, 22.26], [9.736, 5.624, 20.451], [8.543, 9.318, 23.777], [0.954, 8.154, 23.014], [7.862, 0.133, 17.557], [2.07, 4.232, 19.042], [2.523, 8.759, 17.09], [7.868, 4.935, 20.57], [7.804, 7.418, 23.338], [2.64, 1.619, 18.996], [8.952, 2.467, 24.296], [4.601, 5.288, 17.456], [1.278, 2.543, 24.349], [1.379, 5.968, 24.228], [0.933, 0.551, 22.808], [10.099, 5.077, 17.709], [0.76, 5.801, 19.076], [7.633, 4.655, 16.519], [1.623, 6.588, 20.856], [10.04, 9.647, 22.215], [3.682, 7.587, 22.265], [1.103, 10.369, 17.575], [8.907, 3.444, 17.681], [5.966, 10.354, 24.554], [5.731, 8.13, 15.777], [8.521, 1.099, 13.177], [8.089, 1.856, 16.817], [8.833, 5.603, 14.545], [2.864, 8.172, 20.329], [4.55, 0.462, 19.612], [7.134, 9.417, 16.046], [7.715, 4.11, 23.662], [4.587, 9.407, 20.847], [6.246, 0.735, 22.25], [3.355, 9.492, 18.707], [4.494, 4.039, 14.676], [6.476, 2.549, 24.145], [9.108, 5.843, 23.674], [3.632, 0.737, 22.301], [3.834, 5.825, 24.186], [1.881, 2.694, 17.285], [2.508, 0.933, 23.947], [2.07, 4.389, 16.287], [5.715, 1.718, 15.323], [8.253, 10.273, 14.516], [4.54, 9.972, 16.165], [0.122, 2.358, 18.132], [4.411, 0.865, 15.57], [0.574, 0.095, 16.081], [8.293, 8.746, 13.329], [4.216, 6.818, 19.442], [7.25, 2.005, 11.051], [3.592, 7.36, 13.126], [5.28, 6.259, 18.469], [8.976, 7.969, 10.984], [7.025, 3.916, 14.216], [3.511, 1.709, 16.418], [1.628, 7.47, 18.282], [8.015, 3.421, 19.338], [4.127, 4.096, 10.605], [7.456, 5.143, 15.125], [10.251, 7.238, 12.91], [3.908, 0.606, 14.115], [9.418, 8.52, 12.399], [0.85, 2.139, 20.841], [6.339, 5.519, 19.254], [1.492, 9.538, 15.417]]}, "run_times": ["melt and quench of 2 cells with the learned potential PET-MAD, 64 runs (168 atoms): 2,181 to 4,657 s each on 4 vCPUs (AMD EPYC, Intel Xeon).", "r²SCAN relaxation, 128 runs (168 atoms): 106 to 568 s each on 16 vCPUs (AMD EPYC, Intel Xeon).", "HSE06 single point, 4 runs (168 atoms): 390 to 736 s each on 16 vCPUs (AMD EPYC, Intel Xeon)."]}